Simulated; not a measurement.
{"formula": "NiSb2O6", "space_group": "P4_2/mnm", "property": "core-level binding energy in X-ray photoemission", "of": {"line": "Sb 3d5/2"}, "method": {"name": "r²SCAN+U (U = 2.4 eV on Ni) without the valence electrons' spin–orbit coupling, with a core electron taken out of one atom in a supercell of 72 atoms, and the valence electrons relaxed (ΔSCF)", "program": "dft", "known_error": "We have set no line with a U against a measurement. Without one, r²SCAN's own energies in crystals with a gap were usually too high, by up to 1.3 eV for a 1s line and 3.8 for others."}, "notes": ["The spins were started in the crystal's antiferromagnetic order.", "Counted from the valence band's top, an energy tells as much of that top as of the atom's charge, and a spectrum that is counted from the Fermi level would lie higher.", "The energies are the calculation's own, with no measured line to set their scale. In the supercell, the DFT code's search for a lower state of the electrons was off. Satellites, vibrations and surfaces are left out.", "The remaining notes are on the crystal's structure and ground state.", "In our tests on oxides of divalent Mn or Ni, the gap in r²SCAN with a U was mostly too narrow, by up to 1.8 eV.", "r²SCAN+U can choose the wrong magnetic order, or give one to a crystal that really has none."], "values": {"binding_energy_from_the_valence_band_top_eV": 528.5, "counted_from": "the valence band's top"}, "structure": {"cell": {"a": 4.661, "c": 9.256}, "sites": [["Ni", "2a", 0, 0, 0], ["Sb", "4e", 0, 0, 0.3323], ["O", "4f", 0.3097, 0.3097, 0], ["O", "8j", 0.302, 0.302, 0.3284]], "relaxed_in": "r²SCAN+U (U = 2.4 eV on Ni)", "starting_structure": "a calculated one from the Materials Project"}, "ground_state": {"method": "r²SCAN+U", "program": "dft", "energy_above_hull_meV_per_atom": 0, "magnetic_order": "antiferromagnetic"}, "notes_on_the_results": {"notes": ["The same calculation in plain r²SCAN gives 529.23 eV.", "The hole leaves the supercell charged. The DFT code adds 0.47 eV for its periodic images, with the electrons' permittivity of 4.6 to 4.9 that it gives in PBEsol+U."]}, "run_times": {"this_property": ["r²SCAN+U single point (36 atoms, 32 k-points, spin-polarised): 15 s on 16 vCPUs (AMD EPYC).", "PBEsol+U DFPT permittivity and Born charges with their ground state (36 atoms, 60 k-points, 240-point k-mesh for the field's response in a reduced basis, spin-polarised): 11 min on 32 vCPUs (AMD EPYC).", "pydefect, image-charge correction: 2 s on 4 vCPUs (AMD EPYC).", "r²SCAN+U ΔSCF core-level binding energy from a ground state and a core-hole run (72 atoms, 16 k-points, spin-polarised): 4.7 min on 16 vCPUs (AMD EPYC).", "r²SCAN single point (36 atoms, 32 k-points, spin-polarised): 15 s on 16 vCPUs (AMD EPYC).", "r²SCAN ΔSCF core-level binding energy from a ground state and a core-hole run (72 atoms, 16 k-points, spin-polarised): 5.3 min on 16 vCPUs (AMD EPYC).", "Together these used 8.8 vCPU-hours."]}}